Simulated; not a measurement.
{"material": "Fm-3m Ni(111) on P-6m2 MoP(10-11)", "family": "joints between two conductors", "design": {"substrate": "MoP", "film": "Ni", "fit": 1}, "method": "One abrupt interface between two stoichiometric slabs in vacuum, at 0 K, with the film strained to the substrate. Indices are on the axes of each space group's standard setting. Each crystal was relaxed beforehand in r²SCAN+rVV10 in VASP. The learned potential PET-MAD ranked its faces and endings, and with D3 chose the arrangement, and but for magnetic metals and some other magnets set the film's thinning and inner displacements and each slab's far face, which DFT holds as they are. r²SCAN+rVV10 in our DFT code (PAW, 480 eV, dipole correction) relaxed up to 6 Å on each side of the interface, and the same atoms of each slab alone, for up to three pairs of endings. The values are those of the pair with the highest work of separation less the cost of its two cuts, which is the potential's less what the bare slabs gain in DFT.", "check_against_measurements": {"summary": "The works were compared with published values for 30 pairs. The 6 pairs of solid elements, whose values rest on estimated surface energies, were 0.27 J/m² off (root mean square), but the 24 of a metal on a carbide, nitride or boride, mostly measured as liquid drops and then raised by 28% (the median by which the solid metals' calculated surface energies exceed their liquids' measured surface tensions), were 1.3 J/m² too high on average, and their differences hardly beat predicting none (1.15 against 1.26 J/m²). The work functions of 41 faces, nearly all of elements, were 0.31 eV off, and 0.11 eV too low on average. Works between other compounds, and the distance, are unchecked. About a fifth of the library was added after this comparison: most of its magnets, ordered alloys and semimetals, every crystal of over 24 atoms, and those with Pr, Nd or a noble gas.", "properties": {"work of separation": {"bar": "missed, with an error in a change of 1.18 J/m², against a bar of 0.45 and 1.44 for predicting no change", "least_change_taken_as_resolved": "1.45 J/m²"}, "contact potential": {"bar": "missed, with an error in a change of 0.41 eV, against a bar of 0.30 and 0.82 for predicting no change", "least_change_taken_as_resolved": "0.45 eV"}}}, "warnings": ["Nothing tests how far the two crystals would react in time, or whether this interface could be grown. Other faces, endings or oxygen contents can give very different values."], "substrate": {"formula": "MoP", "space_group": "P-6m2", "lattice_lengths_A": [3.229, 3.229, 3.18], "face": "(10-11)", "cells_in_the_ending": 1, "outer_planes_before_relaxing": "Mo, P at 0.4 Å, Mo at 2.1 Å, P at 2.5 Å", "on_the_relaxed_bare_face": "each element's outermost atom lies at a depth of 0.0 Å for P and 0.0 Å for Mo", "bare_work_function_eV": 4.42}, "film": {"formula": "Ni", "space_group": "Fm-3m", "lattice_lengths_A": [3.469, 3.469, 3.469], "face": "(111)", "cells_in_the_ending": 1, "outer_planes_before_relaxing": "Ni, Ni at 2.0 Å", "note": "The lattice lengths are the unstrained crystal's, and the bare levels the strained film's.", "bare_work_function_eV": 5.02}, "fit": "8 cells of Ni(111) on 3 of MoP(10-11), with [3-2-1] along [1-10-1], in 41.0 Å² and 84 atoms; the film is strained by −0.3% and −1.3% in the plane and +0.9% along its normal", "values": {"work_of_separation_J_per_m2": 4.21, "shortest_distance_across_A": 2.25, "contact_potential_eV": 0.6}, "standard_errors": {}, "definitions": {"work_of_separation_J_per_m2": "The energy to part the interface into two relaxed slabs, with the film still strained.", "shortest_distance_across_A": "The shortest distance between an atom of the substrate and one of the film.", "contact_potential_eV": "The film's work function less the substrate's, on the bare faces that join."}, "search": ["the learned potential PET-MAD, with D3's dispersion, relaxed 32 placings, and has a work of separation of 4.69 J/m² for this one", "MoP ends, before relaxing and in one cell of its face, in Mo, P at 0.4 Å, Mo at 2.1 Å, P at 2.5 Å", "in the search, ferromagnetic Ni kept its bulk's structure throughout"], "other_endings": [], "bonding": "shortest distance across 2.25 Å (Ni–P, the film's atom first); contacts within 1.17 times their covalent radii and 0.7 Å of both atoms' shortest: Ni–P 17.1 per nm² at 2.25–2.64 Å, Ni–Mo 21.9 per nm² at 2.45–2.75 Å", "structure": {"cell_A": [[4.844, 4.235, 0.0], [-4.844, 4.235, 0.0], [0.0, 0.0, 36.0]], "symbols": "P Mo P Mo P Mo P Mo P Mo P Mo P Mo P Mo P Mo P Mo P Mo P Mo P Mo P Mo P Mo P Mo P Mo P Mo Ni Ni Ni Ni Ni Ni Ni Ni Ni Ni Ni Ni Ni Ni Ni Ni Ni Ni Ni Ni Ni Ni Ni Ni Ni Ni Ni Ni Ni Ni Ni Ni Ni Ni Ni Ni Ni Ni Ni Ni Ni Ni Ni Ni Ni Ni Ni Ni", "substrate_atoms": 36, "positions_from_the_learned_potential_A": [[1.61, 5.41, 6.55], [-3.23, 3.62, 7.06], [-0.0, 7.21, 8.69], [1.61, 5.37, 9.05], [-0.0, 4.77, 10.78], [-0.0, 7.19, 11.14], [1.61, 6.59, 12.9], [0.0, 4.78, 13.21], [0.0, 8.39, 14.92], [1.63, 6.59, 15.34], [0.03, 5.97, 17.27], [-1.61, 4.2, 17.28], [-1.62, 5.41, 6.55], [3.23, 3.62, 7.06], [1.61, 2.97, 8.69], [-1.62, 5.37, 9.05], [-3.23, 4.77, 10.78], [1.61, 2.96, 11.14], [-1.61, 6.59, 12.9], [-3.23, 4.78, 13.21], [1.62, 4.16, 14.92], [-1.61, 6.6, 15.33], [1.59, 1.74, 17.27], [-0.04, 8.35, 17.26], [-0.0, 1.17, 6.55], [-0.0, 3.62, 7.06], [-1.62, 2.97, 8.69], [-0.0, 1.14, 9.05], [3.23, 4.77, 10.78], [-1.62, 2.96, 11.14], [0.0, 2.36, 12.9], [3.23, 4.78, 13.21], [-1.61, 4.15, 14.94], [-0.0, 2.35, 15.34], [-1.61, 1.77, 17.34], [1.67, 4.12, 17.26], [-2.82, 3.78, 29.45], [-1.61, 4.49, 27.43], [-1.61, 3.08, 25.41], [-2.82, 3.78, 23.39], [-1.61, 4.49, 21.37], [-1.61, 3.08, 19.35], [-1.61, 5.9, 29.45], [-0.39, 6.6, 27.43], [-0.39, 5.19, 25.41], [-1.61, 5.9, 23.39], [-0.39, 6.6, 21.37], [-0.39, 5.19, 19.35], [-0.39, 8.02, 29.45], [-4.03, 4.49, 27.43], [0.82, 7.31, 25.41], [-0.39, 8.02, 23.39], [-4.03, 4.49, 21.37], [0.82, 7.31, 19.35], [0.82, 1.66, 29.45], [2.03, 2.37, 27.43], [-2.82, 5.19, 25.41], [0.82, 1.66, 23.39], [2.03, 2.37, 21.37], [-2.82, 5.19, 19.35], [2.03, 3.78, 29.45], [3.24, 4.49, 27.43], [3.24, 3.08, 25.41], [2.03, 3.78, 23.39], [3.24, 4.49, 21.37], [3.24, 3.08, 19.35], [-1.61, 1.66, 29.45], [-0.39, 2.37, 27.43], [-0.39, 0.96, 25.41], [-1.61, 1.66, 23.39], [-0.39, 2.37, 21.37], [-0.39, 0.96, 19.35], [-0.39, 3.78, 29.45], [0.82, 4.49, 27.43], [0.82, 3.08, 25.41], [-0.39, 3.78, 23.39], [0.82, 4.49, 21.37], [0.82, 3.08, 19.35], [0.82, 5.9, 29.45], [2.03, 6.6, 27.43], [2.03, 5.19, 25.41], [0.82, 5.9, 23.39], [2.03, 6.6, 21.37], [2.03, 5.19, 19.35]], "relaxed_positions_A": [[1.61, 5.41, 6.55], [-3.23, 3.62, 7.06], [-0.0, 7.21, 8.69], [1.61, 5.37, 9.05], [-0.0, 4.77, 10.78], [-0.0, 7.19, 11.14], [1.61, 6.6, 12.89], [0.0, 4.79, 13.21], [0.0, 8.42, 14.93], [1.62, 6.62, 15.33], [0.01, 6.01, 17.24], [-1.61, 4.19, 17.26], [-1.62, 5.41, 6.55], [3.23, 3.62, 7.06], [1.61, 2.97, 8.69], [-1.62, 5.37, 9.05], [-3.23, 4.77, 10.78], [1.61, 2.96, 11.14], [-1.62, 6.6, 12.89], [-3.23, 4.79, 13.21], [1.62, 4.19, 14.93], [-1.61, 6.62, 15.33], [1.61, 1.77, 17.24], [-0.02, 8.4, 17.29], [-0.0, 1.17, 6.55], [-0.0, 3.62, 7.06], [-1.62, 2.97, 8.69], [-0.0, 1.14, 9.05], [3.23, 4.77, 10.78], [-1.62, 2.96, 11.14], [0.0, 2.37, 12.89], [3.23, 4.79, 13.21], [-1.61, 4.17, 14.92], [-0.0, 2.38, 15.33], [-1.61, 1.77, 17.38], [1.64, 4.17, 17.29], [-2.82, 3.76, 29.46], [-1.61, 4.47, 27.44], [-1.61, 3.06, 25.42], [-2.82, 3.78, 23.41], [-1.61, 4.49, 21.38], [-1.61, 3.05, 19.42], [-1.61, 5.88, 29.46], [-0.39, 6.59, 27.44], [-0.39, 5.18, 25.42], [-1.61, 5.89, 23.39], [-0.4, 6.59, 21.37], [-0.37, 5.18, 19.3], [-0.39, 8.0, 29.46], [-4.03, 4.47, 27.44], [0.82, 7.29, 25.42], [-0.39, 8.0, 23.41], [-4.02, 4.48, 21.4], [0.81, 7.3, 19.39], [0.82, 1.65, 29.46], [2.03, 2.35, 27.44], [-2.82, 5.18, 25.42], [0.82, 1.65, 23.4], [2.03, 2.36, 21.37], [-2.84, 5.19, 19.3], [2.03, 3.76, 29.46], [3.24, 4.47, 27.44], [3.24, 3.06, 25.42], [2.03, 3.77, 23.41], [3.24, 4.47, 21.42], [3.24, 3.11, 19.27], [-1.61, 1.65, 29.46], [-0.39, 2.35, 27.44], [-0.39, 0.94, 25.42], [-1.61, 1.65, 23.42], [-0.39, 2.37, 21.44], [-0.42, 0.99, 19.46], [-0.39, 3.76, 29.46], [0.82, 4.47, 27.44], [0.82, 3.06, 25.42], [-0.4, 3.78, 23.41], [0.81, 4.48, 21.4], [0.82, 3.06, 19.4], [0.82, 5.88, 29.46], [2.03, 6.59, 27.44], [2.03, 5.18, 25.42], [0.81, 5.89, 23.4], [2.03, 6.61, 21.44], [2.05, 5.22, 19.46]], "largest_force_eV_per_A": 0.034}, "run_times": ["structure search with the learned potential PET-MAD and D3 (84 atoms): 110 s on 16 vCPUs (AMD EPYC).", "r²SCAN+rVV10 relaxation of a slab in our DFT code, 3 runs (36 to 84 atoms): 108 to 1,913 s each on 16 vCPUs (AMD EPYC, Intel Xeon).", "r²SCAN+rVV10 single point of a slab in our DFT code (84 atoms): 538 s on 60 vCPUs (Intel Xeon).", "r²SCAN+rVV10 single point of a slab in our DFT code, 2 runs (36 to 48 atoms): 75 to 280 s each on 16 vCPUs (Intel Xeon)."]}